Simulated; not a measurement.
{"formula": "TiNI", "space_group": "Pmmn", "property": "point defect", "of": {"defect": "I vacancy"}, "method": {"name": "HSE06 supercell at one k-point, with the atoms held where r²SCAN+rVV10 left them after a search in PBEsol, and corrected for its size", "program": "VASP 6.6.1, with our DFT code for the band gap and the permittivities, and pydefect 0.10.1 for the correction", "known_error": "Seven anion vacancies' levels were 0.5 eV from measured ones on average; those tests had no host whose gap r²SCAN closes."}, "notes": ["Charges from +1 to −1 were calculated, in a supercell of 48 atoms whose images lie 10.6 Å apart. There, at one mean-value k-point, away from Γ, VASP relaxed five defect structures with PBEsol, and then, with r²SCAN+rVV10, the best at each charge that the defect held. A relaxation stops, often at its first step in the second functional, once it is predicted to gain under 4 meV more in the first or 8 meV in the second, and that gain is counted. One that runs out of steps may have up to 50 meV left. The size correction (after Kumagai and Oba) uses a static permittivity of 7 to 73 by axis, from our DFT code's perturbation theory with r²SCAN. That functional gives this crystal a direct gap of only 0.07 eV, so the permittivity is a rough one, from a coarse k-mesh that avoids the points of high symmetry.", "A shallow level's depth isn't the hybrid's own, since the model takes its mass and permittivity from the study in r²SCAN."], "caution": "Some of these results are doubtful; see the notes after them.", "structure": {"origin_choice": 2, "cell": {"a": 3.521, "b": 3.928, "c": 9.026}, "sites": [["Ti", "2a", 0.25, 0.25, 0.0777], ["N", "2b", 0.25, 0.75, 0.0342], ["I", "2b", 0.25, 0.75, 0.6796]], "relaxed_in": "r²SCAN+rVV10", "starting_structure": "a measured one from the Crystallography Open Database"}, "values": {"host_band_gap_eV": 0.55, "stable_charges": [1, 0], "transition_levels": [{"charges": "+1/0", "above_valence_band_eV": 0.55, "below_conduction_band_eV": 0.0, "kind": "shallow donor"}]}, "ground_state": {"method": "r²SCAN+rVV10", "program": "our DFT code", "energy_above_hull_meV_per_atom": 0, "magnetic_order": "none"}, "notes_on_the_results": {"notes": ["VASP then ran HSE06 on two of the defect's structures and on the perfect cell, with the atoms held. Those are the states that were stable in r²SCAN or might become so, and the hybrid hasn't tested any other charge. The valence-band top is the perfect cell's highest level, moved by r²SCAN's step from its k-point to the true top, and the gap of 0.5 eV is HSE06's by our DFT code. Spin–orbit coupling is left out, and may narrow that gap by up to a few tenths of an eV.", "As the Fermi level rises through the gap, the defect's charge goes from +1 to 0. (+1/0) is shallow: no deeper state of its electron was found, and a hydrogen-like model with a calculated band mass of 0.31 free-electron masses binds it by under 0.01 eV. No negative state was found to be stable in the gap.", "Counting from the valence-band top, the study from r²SCAN+rVV10's energies, in the same gap, has (+1/0) shallow, under 0.01 eV from the conduction-band bottom by a hydrogen-like model.", "At a charge of +1, its 2 nearest Ti (at first 2.81 Å away) move about 0.15 Å outwards, and its nearest N (at first 3.20 Å away) moves about 0.15 Å inwards.", "In HSE06 some of the charge is in a band at a charge of 0, so that state is left out.", "These further numbers aren't settled. A state at a charge of 0 isn't counted, since some of the charge is in a band. If it is counted, then by HSE06's own states, at +1 and 0, (+1/0) lies 0.26 eV inside the conduction band. The energy of so spread an electron depends on the cell. At its one k-point, the perfect crystal's lowest empty level lies 0.50 eV above the conduction-band bottom, and the electron gains up to 0.13 eV by exchange with itself.", "With so narrow a gap in r²SCAN the bands are far from parabolic, so the band mass is rough, and so is a shallow level's depth.", "The remaining notes are on the crystal's structure and ground state.", "In r²SCAN+rVV10, a gap as narrow as this crystal's is often half the real one, or less."]}, "run_times": {"this_property": ["Our DFT code, r²SCAN single point, 2 runs (6 atoms): 8 s (80 k-points) and 13 s (720 k-points) on 4 vCPUs (AMD EPYC).", "Our DFT code, r²SCAN single point with band energies (6 atoms, 336 k-points, bands at 303 k-points): 7 s on 16 vCPUs (AMD EPYC).", "Our DFT code, r²SCAN single point with band energies, 2 runs (6 atoms, 336 k-points): 9 s (bands at 4 k-points) and 14 s (bands at 15 k-points) on 4 vCPUs (AMD EPYC).", "Our DFT code, HSE06 single point with band energies, 2 runs (6 atoms, 120 k-points): 52 s (bands at 2 k-points) and 69 s (bands at 4 k-points) on 16 vCPUs (AMD EPYC).", "Our DFT code, HSE06 single point (6 atoms, 120 k-points): 35 s on 16 vCPUs (AMD EPYC).", "Our DFT code, r²SCAN single point with band energies (6 atoms, 160 k-points, bands at 4 k-points): 9 s on 4 vCPUs (AMD EPYC).", "Our DFT code, r²SCAN DFPT permittivity and Born charges with their ground state (6 atoms, 64 k-points): 3.2 min on 4 vCPUs (AMD EPYC).", "Our DFT code, r²SCAN DFPT Γ-point phonons with their ground state (6 atoms, 64 k-points): 6.9 min on 4 vCPUs (AMD EPYC).", "pydefect, finite-size charge corrections, 5 runs: 3 s each on 4 vCPUs (AMD EPYC), summing to 15 s.", "Its runs, timed or not, include those on the perfect crystal, and the semilocal search for the defect's structures."]}}